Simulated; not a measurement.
{"formula": "Sr2HoCu2GaO7", "space_group": "Ima2", "property": "refractive index and optical absorption", "method": {"name": "r²SCAN by independent particles, moved to HSE06's gap, without excitons, local fields, phonons or spin–orbit coupling", "program": "our DFT code", "known_error": "We have no test on magnets or with 4f electrons held in the core, and in our tests on 54 other crystals with direct gaps over 1.2 eV, it missed the refractive index measured below the gap by 3% on average."}, "notes": ["The onsets share the error of HSE06's gap. In our tests on nine magnetic oxides of copper, HSE06's gap was always wider than the measured one, by 1.4 eV on average.", "Coordinates of k are in the reciprocal axes of the conventional cell.", "The remaining notes are on the crystal's structure and ground state.", "Ho is calculated as trivalent, with its 4f electrons held in the core, so their moment and levels are left out. Its PAW file is pslibrary's, regenerated with an added f projector that was set by agreement with VASP.", "r²SCAN can choose the wrong magnetic order, or give one to a crystal that really has none."], "caution": "Some of these results are doubtful; see the notes after them.", "structure": {"cell": {"a": 22.885, "b": 5.448, "c": 5.358}, "sites": [["Sr", "8c", 0.1506, 0.0148, 0], ["Ho", "4a", 0, 0, 0.0023], ["Cu", "8c", 0.0703, 0.5007, 0.003], ["Ga", "4b", 0.25, 0.5699, 0.9594], ["O", "4b", 0.25, 0.6156, 0.6082], ["O", "8c", 0.0613, 0.2442, 0.2474], ["O", "8c", 0.0635, 0.7553, 0.7585], ["O", "8c", 0.1758, 0.0405, 0.5235]], "relaxed_in": "r²SCAN", "starting_structure": "a calculated one from the Materials Project"}, "values": {"refractive_index_at_long_wavelengths": 2.1, "electronic_permittivity": 4.43, "refractive_index_at_589_nm": 2.23, "refractive_index_at_589_nm_by_polarisation": {"along a": 1.93, "along b": 2.37, "along c": 2.35}, "birefringence_at_long_wavelengths": 0.314, "birefringence_at_589_nm": 0.438, "abbe_number": 10, "onset_of_direct_absorption_at_1_per_μm_eV": 3.53, "onset_above_band_gap_eV": 0.73, "onset_of_direct_absorption_at_10_per_μm_eV": 3.57, "direct_absorption_at_589_nm_per_μm": 0, "efficiency_of_an_ideal_solar_cell_0.5_μm_thick_by_direct_absorption_percent": 0.9}, "ground_state": {"method": "r²SCAN", "program": "our DFT code", "energy_above_hull_meV_per_atom": 0, "magnetic_order_without_4f_moments": "antiferromagnetic"}, "notes_on_the_results": {"notes": ["Every transition is moved up by 2.28 eV, which makes the least direct gap 3.53 eV, as in HSE06. The band gap in HSE06 is 2.80 eV, and without phonons nothing is absorbed between the two.", "The transition across r²SCAN's least direct gap, at the zone-boundary point k = (0, 0.5, 0.5), is weak: its Kane energy 2|p|²/m is 0.07 eV, as a mean over polarisations (0.19 along a, 0.00 along b and 0.01 along c). No transition at that point up to 3.0 eV higher has a mean Kane energy of 1 eV. But absorption is strong just above that gap, so the transition across the least direct gap doesn't describe the edge.", "Up to 11 eV, the mean ε₂, smoothed, has a peak of 12 at 3.7 eV.", "Sunlight (AM1.5G) offers 3.1 mA/cm² above the band gap of 2.80 eV, of which a film 500 nm thick on a mirror, with no reflection at its front, absorbs 0.4 by direct transitions. With only the radiative loss of a perfect absorber with that gap, a film's efficiency would be 0.9%. With so indirect a gap a real film also absorbs with a phonon's help, as silicon does, and could be far more efficient. That is as uncertain as the absorption near the edge.", "The shift exceeds the gap that it corrects, so the strength of the absorption near the edge is uncertain. Where that absorption is strong, the index is uncertain too, even at long wavelengths. In a magnet one shift for all transitions is crude, and those within an ion's own shell, which colour many such crystals, are missing. The 4f electrons of Ho are held in the core, so every transition from or to them is missing, and the real crystal can absorb light below these onsets.", "The remaining notes are on the crystal's structure and ground state.", "Without a U, the gap in r²SCAN of a compound with moments on an open d shell can be several times too narrow."]}, "run_times": {"this_property": ["Our DFT code, HSE06 single point with band energies (26 atoms, 25 k-points, bands at 5 k-points, spin-polarised): 31 min on 16 vCPUs (AMD EPYC).", "Our DFT code, r²SCAN single point with independent-particle optics, 2 runs (26 atoms, 147 k-points, spin-polarised): 2.1 min (1 k-point for the optics, 63 empty bands) and 68 min (104 empty bands) on 16 vCPUs (AMD EPYC).", "Together these used 27 vCPU-hours."]}}